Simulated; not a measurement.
{"formula": "Co2FeSn", "space_group": "Fm-3m", "property": "Mössbauer parameters", "of": {"nucleus": "119Sn"}, "method": {"name": "r²SCAN", "program": "dft", "known_error": "In our tests its isomer shifts missed 27 measured ones by 0.12 mm/s on average, and its splittings were typically a quarter off, and too large for tin(II)."}, "notes": ["The parameters are for atoms at rest. Velocities are for the γ ray of 23.87 keV.", "The hyperfine field rests on the calculated magnetic order, leaves out its orbital and dipolar parts, and isn't given as a value. At Sb in Pd₂MnSb it was 15% too large (Phys. Rev. C 13, OSTI 7362589).", "The isomer shift is against CaSnO₃ or SnO₂, from the density at the nucleus by a straight line that is fitted to the measured shifts of 27 sites. How well it ranks similar crystals hasn't been tested.", "The values leave out spin–orbit coupling.", "The remaining notes are on the crystal's structure and ground state.", "r²SCAN puts the magnetic metals Cr, Fe and Co too low in energy beside many of their compounds, so one that has been made can seem unstable, most of all where that element is among its competing phases. r²SCAN puts grey tin, the reference for Sn, about 0.1 eV per atom too far below white tin, the metal (against the real difference in Mehl et al., arXiv:2010.07168). So a metal's formation energy can be about 0.1 eV too high for each Sn atom, as our fit to measured intermetallics also finds, with a wide scatter. That changes its energy above the hull only where elemental Sn is a competing phase.", "r²SCAN can give a metal moments that are too large, or that the real one lacks, and can choose the wrong order."], "structure": {"cell": {"a": 5.961}, "sites": [["Co", "8c", 0.25, 0.25, 0.25], ["Fe", "4a", 0, 0, 0], ["Sn", "4b", 0.5, 0.5, 0.5]], "relaxed_in": "r²SCAN", "starting_structure": "a calculated one from the Alexandria database"}, "values": {"sites": {"Sn": {"isomer_shift_mm_per_s": 1.22, "quadrupole_splitting_mm_per_s": 0, "contact_hyperfine_field_T": null}}}, "ground_state": {"method": "r²SCAN", "program": "dft", "energy_above_hull_meV_per_atom": 59, "magnetic_order": "ferromagnetic"}, "notes_on_the_results": {"notes": ["At Sn the calculation gives a contact hyperfine field of +48.8 T, counted as positive along the crystal's net spin moment.", "By Löwdin's projections, Sn's valence shell holds 1.41 s and 3.44 p electrons. These counts move charge from anions to cations, so they compare only between sites with like neighbours, and to about 0.03 electron. In a few test crystals an s electron was worth about +3.6 mm/s of shift, and a p electron −0.4."]}, "run_times": {"this_property": ["r²SCAN single point with electric field gradients (4 atoms, 27×27×27 k-mesh, spin-polarised): 43 s on 16 vCPUs (AMD EPYC).", "r²SCAN single point with electric field gradients (4 atoms, 19×19×19 k-mesh, spin-polarised): 53 s on 4 vCPUs (AMD EPYC).", "r²SCAN single point (4 atoms, 16×16×16 k-mesh, spin-polarised): 38 s on 4 vCPUs (AMD EPYC).", "Together these used 18 vCPU-minutes."]}}